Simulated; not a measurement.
{"formula": "Y5MgPd6", "space_group": "Immm", "property": "plasma frequency and Fermi velocity", "method": {"name": "r²SCAN", "program": "The DFT code and BoltzTraP2 26.3.1", "known_error": "In our tests on 28 metals, its plasma frequencies missed the measured ones by 13% in the median and were mostly too high, most of all in the magnets Fe and FeSn, at 1.7 and 2.6 times the measured."}, "notes": ["BoltzTraP2 interpolated the bands from 2428 irreducible k-points. The sums over the Fermi surface are at 300 K, without spin–orbit coupling. The plasma frequency is Drude's, unscreened. All electrons are taken to have one mean free path λ, which isn't calculated. Correlations that make electrons heavier are left out."], "structure": {"cell": {"a": 4.906, "b": 6.904, "c": 14.635}, "sites": [["Y", "2a", 0, 0, 0], ["Y", "4i", 0, 0, 0.3431], ["Y", "4j", 0.5, 0, 0.1702], ["Mg", "2d", 0.5, 0, 0.5], ["Pd", "4h", 0, 0.2629, 0.5], ["Pd", "8l", 0, 0.2486, 0.1667]], "relaxed_in": "r²SCAN", "starting_structure": "a calculated one from the Alexandria database"}, "values": {"plasma_frequency_eV": 4.54, "rms_fermi_velocity_1e5_m_per_s": 5.55, "resistivity_times_mean_free_path_1e-16_ohm_m2": 14.1, "lowest_plasma_frequency_eV": 4.12, "highest_plasma_frequency_eV": 5.19, "resistivity_times_mean_free_path_along_best_axis_1e-16_ohm_m2": 11.2, "resistivity_times_mean_free_path_along_worst_axis_1e-16_ohm_m2": 17.4}, "ground_state": {"method": "r²SCAN", "program": "dft", "energy_above_hull_meV_per_atom": 39, "magnetic_order": "none"}, "notes_on_the_results": {"notes": ["The plasma frequency is 5.19 eV along b, 4.24 along c and 4.12 along a, with a root mean square of 4.54. On their own k-mesh, these sums have 0.53 states per eV and atom at the Fermi level.", "The resistivity times λ is 11.2 × 10⁻¹⁶ Ω m² along b, 15.2 along c and 17.4 along a, with a harmonic mean of 14.1."]}, "run_times": {"this_property": ["r²SCAN single point with band energies, 11 runs (12 atoms, 200 k-points): from 8 s (bands at 65 k-points) to 45 s (bands at 809 k-points) on 16 vCPUs (AMD EPYC), summing to 5.0 min.", "BoltzTraP2, band interpolation and Boltzmann transport, 5 runs (12 atoms, 6 bands): from 4 s (65 irreducible k-points) to 32 s (2,428 irreducible k-points) on 4 vCPUs (Intel Xeon), summing to 55 s.", "Together these used 83 vCPU-minutes."]}}